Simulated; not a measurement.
{"formula": "YPd3", "space_group": "Pm-3m", "property": "orbital make-up of the electronic states", "method": {"name": "r²SCAN, with Löwdin's projections of the states", "program": "our DFT code", "known_error": "In our tests on 61 crystals, our DFT code and VASP agreed within 0.05 eV on a centre and 1 point on a share nine times in ten, but another choice of orbitals often changes a share by 10 to 60% of itself, and typically moves a centre by 0.1 eV, or by 0.3 for an early metal's d and 0.7 for a metal's p."}, "notes": ["Our DFT code projects the states on free atoms' orbitals, made orthogonal by Löwdin's method, and our own script averages over energy, so counts and shares are approximate.", "A shell's centre is the mean energy of the middle 80% of its filled states, over all its element's atoms, and its marks are the means around their 10% and 90% points. Its count includes its share of the bonds, so a formally empty shell has one too.", "Energies are from the Fermi level, and states are counted down to −12 eV, or −17 for Y 4d. A shell may have gaps between its marks, so its centre is a mean and needn't be a level. Weight in a distant band can pull a mark far out, and the centre too.", "Densities of states are of both spins, and are converged to about 5%, except beside narrow peaks and in dips. Those at the Fermi level are averaged over about 0.1 eV, so beside a steep edge they take in its tail.", "The rest of the states lies in shells that aren't named, such as most elements' outer s, or in no orbital, as between the atoms. Most metals' empty p shells aren't projected on, so their neighbours' counts and shares take in part of that weight.", "The d shell of Y is wide enough to take in part of the neighbours' states, so its weight in the filled states and at the Fermi level can be too high."], "values": {"filled_shells": {"Y 4d": {"electrons_per_atom": 2.0, "centre_eV": -2.76, "lower_mark_eV": -4.3, "upper_mark_eV": -0.6}, "Pd 4d": {"electrons_per_atom": 9.4, "centre_eV": -2.55, "lower_mark_eV": -4.0, "upper_mark_eV": -1.0}}, "states_at_the_fermi_level_per_eV_per_atom": 0.31, "mean_states_per_eV_per_atom_in_ranges_from_the_fermi_level": {"−1.5 to 0 eV": 1.04, "−0.3 to 0 eV": 0.59, "0 to 0.3 eV": 0.26, "0 to 1.5 eV": 0.15}, "shares_at_the_fermi_level_percent": {"Pd 4d": 33, "Y 4d": 28, "the rest": 39}, "states_at_the_fermi_level_per_eV_per_atom_of_its_element": {"Y 4d": 0.35, "Pd 4d": 0.13}}, "structure": {"cell": {"a": 4.095}, "sites": [["Y", "1a", 0, 0, 0], ["Pd", "3c", 0, 0.5, 0.5]], "relaxed_in": "r²SCAN", "starting_structure": "a measured one from the Crystallography Open Database"}, "ground_state": {"method": "r²SCAN", "program": "our DFT code", "energy_above_hull_meV_per_atom": 0, "magnetic_order": "none"}, "notes_on_the_results": {"notes": ["Within 1.5 eV of the Fermi level the density of states, per eV and atom and averaged over about 0.1 eV, is highest (1.99) at the lower end of that range. Within 1.5 eV of the Fermi level it is lowest (0.048) at the upper end of that range."]}, "run_times": {"this_property": ["Our DFT code, r²SCAN single point with density of states (4 atoms, 9×9×9 k-mesh, 16×16×16 k-mesh for the density of states): 11 s on 4 vCPUs (Intel Xeon)."]}}